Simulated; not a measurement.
{"formula": "CuZn2InS4", "space_group": "I-42m", "property": "point defect", "of": {"defect": "Mg on Cu's site"}, "method": {"name": "HSE06 supercell at one k-point, with the atoms held where r²SCAN left them after a search in PBEsol, and corrected for its size", "program": "VASP 6.6.1, with our DFT code for the band gap and the permittivities, and pydefect 0.10.1 for the correction"}, "notes": ["Charges from +1 to −1 were calculated, in a supercell of 48 atoms whose images lie 10.2 Å apart. There, at one mean-value k-point, away from Γ, VASP relaxed ten defect structures with PBEsol, and then, with r²SCAN, the best at each charge that the defect held. A relaxation stops, often at its first step in the second functional, once it is predicted to gain under 4 meV more in the first or 8 meV in the second, and that gain is counted. One that runs out of steps may have up to 50 meV left. The size correction (after Kumagai and Oba) uses a static permittivity of 9.5 to 9.8 by axis.", "Only the nearest neighbours are listed, so longer bonds may be left out.", "A shallow level's depth isn't the hybrid's own, since the model takes its mass and permittivity from the study in r²SCAN.", "The remaining notes are on the crystal's structure and ground state.", "r²SCAN puts Cu's and Ag's filled d levels too high, so such a compound's gap is typically 0.6 to 1.1 eV too narrow, and can close."], "caution": "Some of these results are doubtful; see the notes after them.", "values": {"host_band_gap_eV": 2.04, "stable_charges": [1, 0], "transition_levels": [{"charges": "+1/0", "above_valence_band_eV": 2.01, "below_conduction_band_eV": 0.03, "kind": "shallow donor"}]}, "structure": {"cell": {"a": 5.454, "c": 10.958}, "sites": [["Cu", "2a", 0, 0, 0], ["Zn", "4d", 0, 0.5, 0.25], ["In", "2b", 0, 0, 0.5], ["S", "8i", 0.2362, 0.2362, 0.1286]], "relaxed_in": "r²SCAN", "starting_structure": "a calculated one from the Materials Project"}, "ground_state": {"method": "r²SCAN", "program": "our DFT code", "energy_above_hull_meV_per_atom": 5, "magnetic_order": "none"}, "notes_on_the_results": {"notes": ["VASP then ran HSE06 on two of the defect's structures and on the perfect cell, with the atoms held. Those are the states that were stable in r²SCAN or might become so, and the hybrid hasn't tested any other charge. The valence-band top is the perfect cell's highest level, moved by r²SCAN's step from its k-point to the true top, and the gap of 2.0 eV is HSE06's by our DFT code.", "As the Fermi level rises through the gap, the defect's charge goes from +1 to 0. (+1/0) is shallow: no deeper state of its electron was found, and a hydrogen-like model with a calculated band mass of 0.18 free-electron masses binds it by roughly 0.027 eV. No negative state was found to be stable in the gap.", "Counting from the valence-band top, the study from r²SCAN's energies, in the same gap, has (+1/0) shallow, about 0.027 eV from the conduction-band bottom by a hydrogen-like model.", "At a charge of +1, it has 4 S at 2.40 Å, where Cu had 4 S at 2.30 Å.", "In HSE06 some of the charge is in a band at a charge of 0, so that state is left out.", "These further numbers aren't settled. A state at a charge of 0 isn't counted, since some of the charge is in a band. If it is counted, then by HSE06's own states, at +1 and 0, (+1/0) lies 0.82 eV inside the conduction band. The energy of so spread an electron depends on the cell. At its one k-point, the perfect crystal's lowest empty level lies 1.11 eV above the conduction-band bottom, and the electron gains up to 0.13 eV by exchange with itself."], "on_the_method": {"known_error": "Twenty donors' levels were 0.13 eV from measured ones on average, but the eight deeper than 0.1 eV were 0.3 off and the worst 1.2."}}, "run_times": {"this_property": ["Our DFT code, r²SCAN single point (8 atoms, 75 k-points): 5 s on 4 vCPUs (Intel Xeon 6975P-C).", "Our DFT code, HSE06 single point (8 atoms, 5×5×5 k-mesh): 33 s on 16 vCPUs (AMD EPYC).", "Our DFT code, r²SCAN single point with band energies (8 atoms, 147 k-points, bands at 4 k-points): 5 s on 4 vCPUs (Intel Xeon 6975P-C).", "Our DFT code, r²SCAN DFPT Γ-point phonons, permittivity and Born charges with their ground state (8 atoms, 147 k-points, further k-points of its own for the field's response): 79 s on 4 vCPUs (Intel Xeon 6975P-C).", "pydefect, finite-size charge corrections, 13 runs: 2 s each on 4 vCPUs, summing to 26 s.", "Its runs, timed or not, include those on the perfect crystal, and the semilocal search for the defect's structures."]}}